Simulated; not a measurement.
{"formula": "CaPd6Cu6", "space_group": "Immm", "property": "electric field gradients and quadrupole couplings", "method": {"name": "r²SCAN", "program": "our DFT code", "known_error": "In our tests on 74 crystals, 83 quadrupole couplings of various elements lay typically 10% from the measured ones, and within 25% four times in five, though small ones can be far off."}, "notes": ["The gradients are for atoms at rest. Vzz is the tensor's principal value of largest size. A coupling is the size of eQVzz/h, for the isotope's tabulated quadrupole moment Q (Stone, IAEA, INDC(NDS)-0833, 2021). A site's number counts its element's sites in the structure's order."], "caution": "Some of these results are doubtful; see the notes after them.", "values": {"sites": {"Ca": {"Vzz_1e21_V_per_m2": 0.76, "asymmetry": 0.21, "isotope": "43Ca", "quadrupole_coupling_size_MHz": 0.753, "highest_NQR_line_MHz": 0.161}, "Pd1": {"Vzz_1e21_V_per_m2": -1.58, "asymmetry": 0.64, "isotope": "105Pd", "quadrupole_coupling_size_MHz": 25.2, "highest_NQR_line_MHz": 7.07}, "Pd2": {"Vzz_1e21_V_per_m2": -1.96, "asymmetry": 0.23, "isotope": "105Pd", "quadrupole_coupling_size_MHz": 31.4, "highest_NQR_line_MHz": 9.31}, "Pd3": {"Vzz_1e21_V_per_m2": 1.18, "asymmetry": 0.63, "isotope": "105Pd", "quadrupole_coupling_size_MHz": 18.9, "highest_NQR_line_MHz": 5.3}, "Cu1": {"Vzz_1e21_V_per_m2": 0.43, "asymmetry": 0.07, "Vzz_axis": "along a", "isotope": "63Cu", "quadrupole_coupling_size_MHz": 2.29, "highest_NQR_line_MHz": 1.15}, "Cu2": {"Vzz_1e21_V_per_m2": -1.33, "asymmetry": 0.59, "Vzz_axis": "at 71° to its shortest bond (to Cu)", "isotope": "63Cu", "quadrupole_coupling_size_MHz": 7.09, "highest_NQR_line_MHz": 3.74}}}, "structure": {"cell": {"a": 4.917, "b": 8.582, "c": 8.776}, "sites": [["Ca", "2a", 0, 0, 0], ["Pd", "4g", 0, 0.345, 0], ["Pd", "4h", 0, 0.3067, 0.5], ["Pd", "4i", 0, 0, 0.3486], ["Cu", "4j", 0.5, 0, 0.2354], ["Cu", "8k", 0.25, 0.25, 0.25]], "relaxed_in": "r²SCAN", "starting_structure": "a calculated one from the Alexandria database"}, "ground_state": {"method": "r²SCAN", "program": "our DFT code", "energy_above_hull_meV_per_atom": 0, "magnetic_order": "none"}, "notes_on_the_results": {"notes": ["At Cu1, a coarser mesh of k-points changes the gradient by 12%.", "By Löwdin's projections, Cu1's d orbitals hold 9.79 electrons, and dxy + dx²−y² − (dxz + dyz)/2 − dz² is −0.01, with z along the axis of Vzz; Cu2's d orbitals hold 9.77 electrons, and dxy + dx²−y² − (dxz + dyz)/2 − dz² is +0.01, with z along the axis of Vzz. These counts move charge from anions to cations, so they compare only between sites with like neighbours, and to about 0.03 electron. A positive imbalance makes Vzz more positive, but uneven p orbitals, which aren't counted, often outweigh it.", "The gradient at Pd1, Pd2 and Pd3 is what is left of large parts that cancel. In our repeats of gradients over 0.3 × 10²¹ V/m² that passed our other checks, our DFT code's and VASP's sizes differed by over a quarter at 3 of 36 sites of Pd and 12 of 55 of Pt.", "At Ca, Pd1, Pd2 and Pd3, a coarser mesh of k-points may change the gradient by up to a quarter, or by 0.04 × 10²¹ V/m² where it is small."]}, "run_times": {"this_property": ["Our DFT code, r²SCAN single point with electric field gradients, 2 runs (13 atoms): 15 s (500 k-points) and 31 s (1,215 k-points) on 16 vCPUs (AMD EPYC).", "Our DFT code, r²SCAN single point (13 atoms, 500 k-points): 20 s on 16 vCPUs (AMD EPYC).", "Together these used 18 vCPU-minutes."]}}